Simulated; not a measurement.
{"material": "ZrO2 with Ga on 6.25% of the cation sites and Ta on 6.25% of the cation sites, stress-free", "series": ["Fluorite oxides with 2 Ga on cation sites and 2 Ta on cation sites, in a cell of 32 formula units, stress-free: the host changes", "ZrO2 with 2 X on cation sites and 2 Ta on cation sites, in a cell of 32 formula units, stress-free: the element X changes", "ZrO2 with 2 Ga on cation sites and 2 X on cation sites, in a cell of 32 formula units, stress-free: the element X changes", "ZrO2 with n Ga on cation sites and n Ta on cation sites, in a cell of 32 formula units, stress-free: the number n changes"], "method": "Plane-wave PAW DFT in our DFT code, with static nuclei, in a neutral periodic cell of 32 formula units, Zr28Ga2Ta2O64. Structures were searched with the learned potential PET-MAD, which also proposed the steps, and relaxed on r²SCAN+rVV10's forces at the k-point (¼, ¼, ¼). Values in r²SCAN, PBEsol and LDA are each relaxed again in that functional, on its own lattice, and HSE06's are single points on the r²SCAN+rVV10 structures. Energies, gaps and charges are taken on four k-points that include Γ, after a search for lower electronic states, which also tries spin in the main method, and in the others if the gap is narrow. A gap is between the last filled and the first empty level there, a defect's included. The smooth cutoff is centred at 570 eV, or 510 eV in HSE06. The cell's edges are free and its angles held, but for the monoclinic phase's own. The polar phase's long axis is a, its polar and spacer layers alternate along b, and its polar axis is c. Space groups are those of the pure oxides. Each phase was tested for a plateau by relaxing its atoms further, towards 0.001 eV/Å, and then its cell if they moved, and any fall of over 0.5 meV per formula unit was kept. The cations are in one fixed quasi-random arrangement. Coordinations are Hoppe's effective ones, with their weighted bond lengths. The search for the tetragonal phase leans against forms in which Hf and Zr lose their eighth bond, and of two searches for a sevenfold phase, one that keeps it whole is preferred to one that half collapses. Two cells' levels are lined up by the mean electrostatic potential at their O atoms. There is no vibrational, surface or interface energy.", "known_errors": ["The checks against measurements give mean differences, for r²SCAN+rVV10 unless another method is named. Our marks were set beforehand. A value's is in brackets, and changes between compositions or stresses have to be within 50% of their size, with 80% going the right way.", "The polar phase's lattice constants, against measured ones of HfO2 with Ce, Y or Zr and of ZrO2: 0.6% off on 16 values (mark 1%). This met our marks.", "The HSE06 gap, against a film of Hf0.5Zr0.5O2: 6% too high on 1 value (mark 10%). This met our marks.", "The tetragonal phase's energy over the monoclinic's at 0 K, against the heats of that change in hot HfO2 and ZrO2: 28% too high on 2 values (mark 30%); the change is 98% off. This missed our marks.", "Whether the dopants with which one lab found a high remanent polarisation (Y, La, Sr, Ba, Nd, Sm and Er) favour polar over monoclinic HfO2, at 6.25%, more than those with a low one (Al, Ga, In, Mg, Co and Ni): 42 of 42 pairs go the right way. This met our marks. The order within either group wasn't tested.", "Which way HfO2's phases move with more Y, Sr, Ba, Mg or Ce, against experiment: 5 of 6 go the right way. This met our marks. The wrong one is Mg's.", "Other dopants weren't checked, nor the effects of vacancies or strain.", "VASP's r²SCAN+rVV10 differs by 6% on 23 energies (of 36 meV per formula unit on average).", "In undoped crystals, on 33 energies (of 47 meV per formula unit on average), the differences from the RPA are 6% for r²SCAN+rVV10, 33% for r²SCAN, 13% for PBEsol, 35% for LDA and 50% for HSE06.", "A doped cell's stress-free phases are searched twice, the second time harder. So a lower form may remain.", "Another quasi-random arrangement of the dopants changed 84 energies between phases by 24% on average, and 28 meV per formula unit at most."], "energy_over_the_polar_phase_meV_per_formula_unit": {"monoclinic (P2₁/c)": {"r²SCAN+rVV10": -31.1, "r²SCAN": -46.4, "PBEsol": -48.4, "LDA": -36.6, "HSE06": -59.2, "methods_agree_on_the_sign": "yes"}, "antipolar orthorhombic (Pbca)": {"r²SCAN+rVV10": 3.2, "r²SCAN": 10.1, "PBEsol": 4.2, "LDA": 0.4, "HSE06": 14.0, "methods_agree_on_the_sign": "too close to tell"}, "tetragonal (P4₂/nmc)": {"r²SCAN+rVV10": 1.0, "r²SCAN": 1.2, "PBEsol": 4.4, "LDA": -7.1, "HSE06": 3.4, "methods_agree_on_the_sign": "no"}}, "lowest_of_these": {"r²SCAN+rVV10": "monoclinic", "r²SCAN": "monoclinic", "PBEsol": "monoclinic", "LDA": "monoclinic", "HSE06": "monoclinic"}, "r²SCAN+rVV10_over_the_polar_phase_in_two_other_quasi_random_arrangements_searched_once_meV_per_formula_unit": [{"monoclinic": -36.8, "antipolar": -4.5, "tetragonal": -6.8}, {"monoclinic": -29.2, "antipolar": 2.5, "tetragonal": 1.7}], "changes": {"from": "ZrO2, stress-free", "the monoclinic (P2₁/c) phase's energy over the polar phase's, in meV per formula unit": {"r²SCAN+rVV10": 3.1, "r²SCAN": 4.0, "PBEsol": 4.3, "LDA": 2.9, "HSE06": 3.5, "methods_agree_on_the_sign": "yes"}, "the antipolar orthorhombic (Pbca) phase's energy over the polar phase's, in meV per formula unit": {"r²SCAN+rVV10": 17.0, "r²SCAN": 20.1, "PBEsol": 15.4, "LDA": 13.6, "HSE06": 21.4, "methods_agree_on_the_sign": "yes"}, "the tetragonal (P4₂/nmc) phase's energy over the polar phase's, in meV per formula unit": {"r²SCAN+rVV10": -25.8, "r²SCAN": -29.2, "PBEsol": -21.6, "LDA": -17.2, "HSE06": -28.3, "methods_agree_on_the_sign": "yes"}, "the polar phase's gap, in eV": {"r²SCAN+rVV10": -0.2, "r²SCAN": -0.18, "PBEsol": -0.18, "LDA": -0.22, "HSE06": -0.19, "methods_agree_on_the_sign": "yes"}, "the polar phase's last filled and first empty levels, in eV": {"HSE06": [0.05, -0.13]}}, "phases": {"polar orthorhombic (Pca2₁)": {"search": "PET-MAD relaxed 51 starts, of which 51 kept this phase, and r²SCAN+rVV10 refined 2.", "r²SCAN+rVV10": {"a_b_c_A": [5.273, 5.03, 5.063], "volume_per_cation_site_A3": 33.57, "by_element": {"Ga": {"coordination": 5.5, "bond_A": 2.014, "bader_charge_e": 2.02}, "Zr": {"coordination": 6.6, "bond_A": 2.139, "bader_charge_e": 2.69}, "Ta": {"coordination": 6.4, "bond_A": 2.035, "bader_charge_e": 3.04}, "O": {"coordination": 3.3, "bond_A": 2.123, "bader_charge_e": -1.33}}, "mean_anion_shifts_from_fluorite_A": {"tetragonal_along_a": 0.376, "polar_along_c": 0.258, "antipolar_along_c": 0.268}, "rms_shift_from_the_pure_phase_A": 0.1}, "r²SCAN": {"a_b_c_A": [5.294, 5.042, 5.077]}, "PBEsol": {"a_b_c_A": [5.259, 5.023, 5.053]}, "LDA": {"a_b_c_A": [5.21, 4.988, 5.013]}, "gap_eV": {"r²SCAN+rVV10": 4.2, "r²SCAN": 4.22, "PBEsol": 3.69, "LDA": 3.68, "HSE06": 5.33}}, "monoclinic (P2₁/c)": {"search": "PET-MAD relaxed 51 starts, of which 51 kept this phase, and r²SCAN+rVV10 refined 2.", "r²SCAN+rVV10": {"a_b_c_A": [5.308, 5.11, 5.177], "angles_deg": [90.0, 90.0, 98.9], "volume_per_cation_site_A3": 34.68, "by_element": {"Ga": {"coordination": 5.4, "bond_A": 2.005, "bader_charge_e": 2.02}, "Zr": {"coordination": 6.6, "bond_A": 2.135, "bader_charge_e": 2.68}, "Ta": {"coordination": 6.6, "bond_A": 2.04, "bader_charge_e": 3.04}, "O": {"coordination": 3.3, "bond_A": 2.122, "bader_charge_e": -1.33}}}, "r²SCAN": {"a_b_c_A": [5.34, 5.13, 5.172], "angles_deg": [90.0, 90.0, 99.0]}, "PBEsol": {"a_b_c_A": [5.299, 5.105, 5.168], "angles_deg": [90.0, 90.0, 99.2]}, "LDA": {"a_b_c_A": [5.241, 5.063, 5.139], "angles_deg": [90.0, 90.0, 99.2]}, "gap_eV": {"r²SCAN+rVV10": 3.99, "r²SCAN": 4.05, "PBEsol": 3.46, "LDA": 3.44, "HSE06": 5.07}, "last_filled_and_first_empty_levels'_shifts_from_the_polar_phase_eV": {"HSE06": [0.03, -0.23]}}, "antipolar orthorhombic (Pbca)": {"search": "PET-MAD relaxed 51 starts, of which 51 kept this phase, and r²SCAN+rVV10 refined 2.", "r²SCAN+rVV10": {"a_b_c_A": [5.232, 5.004, 5.061], "volume_per_cation_site_A3": 33.12, "by_element": {"Ga": {"coordination": 5.9, "bond_A": 2.056, "bader_charge_e": 2.02}, "Zr": {"coordination": 6.8, "bond_A": 2.146, "bader_charge_e": 2.69}, "Ta": {"coordination": 6.7, "bond_A": 2.047, "bader_charge_e": 3.04}, "O": {"coordination": 3.4, "bond_A": 2.131, "bader_charge_e": -1.33}}}, "r²SCAN": {"a_b_c_A": [5.242, 5.017, 5.076]}, "PBEsol": {"a_b_c_A": [5.222, 4.996, 5.051]}, "LDA": {"a_b_c_A": [5.184, 4.96, 5.01]}, "gap_eV": {"r²SCAN+rVV10": 4.08, "r²SCAN": 4.08, "PBEsol": 3.55, "LDA": 3.55, "HSE06": 5.2}, "last_filled_and_first_empty_levels'_shifts_from_the_polar_phase_eV": {"HSE06": [-0.08, -0.21]}}, "tetragonal (P4₂/nmc)": {"search": "PET-MAD relaxed 51 starts, of which 51 kept this phase, and r²SCAN+rVV10 refined 5.", "r²SCAN+rVV10": {"a_b_c_A": [5.23, 5.06, 5.066], "volume_per_cation_site_A3": 33.51, "by_element": {"Ga": {"coordination": 4.0, "bond_A": 1.884, "bader_charge_e": 2.0}, "Zr": {"coordination": 6.4, "bond_A": 2.139, "bader_charge_e": 2.69}, "Ta": {"coordination": 5.9, "bond_A": 2.005, "bader_charge_e": 3.04}, "O": {"coordination": 3.0, "bond_A": 2.108, "bader_charge_e": -1.34}}, "rms_shift_from_the_pure_phase_A": 0.18, "share_of_Hf_and_Zr_with_eight_bonds_of_those_that_vacancies_allow": 0.93}, "r²SCAN": {"a_b_c_A": [5.266, 5.073, 5.078]}, "PBEsol": {"a_b_c_A": [5.209, 5.05, 5.055]}, "LDA": {"a_b_c_A": [5.128, 5.011, 5.019]}, "gap_eV": {"r²SCAN+rVV10": 4.31, "r²SCAN": 4.34, "PBEsol": 3.81, "LDA": 3.73, "HSE06": 5.45}, "last_filled_and_first_empty_levels'_shifts_from_the_polar_phase_eV": {"HSE06": [-0.07, 0.04]}}, "non-polar orthorhombic (Pbcn)": {"search": "PET-MAD relaxed 51 starts, of which 51 kept this phase, and r²SCAN+rVV10 refined 3.", "not_found": "In r²SCAN+rVV10 it relaxed to a structure nearer to the tetragonal phase. It ended 0.18 Å rms from the pure tetragonal phase, with 0 atoms over 0.7 Å from its sites, and 7% of the way to the polar phase. That end lies at +1.0 meV per formula unit from the polar phase."}}, "r²SCAN+rVV10_structure_of_the_polar_phase": {"cell_A": [[10.546, 0.0, 0.0], [0.0, 10.06, 0.0], [0.0, 0.0, 10.126]], "fractional_positions": {"Ga": "0.0243 0.9985 0.0105; 0.5289 0.4953 0.5105", "Zr": "0.0170 0.0107 0.4967; 0.9855 0.2377 0.2432; 0.9846 0.2371 0.7523; 0.0132 0.5106 0.9999; 0.0096 0.5069 0.5007; 0.9837 0.7463 0.2517; 0.9844 0.7485 0.7538; 0.2378 0.0104 0.2478; 0.2319 0.0064 0.7528; 0.2613 0.2414 0.9992; 0.2668 0.2471 0.5001; 0.2327 0.5063 0.7471; 0.2680 0.7433 0.9940; 0.2624 0.7411 0.4983; 0.5101 0.0068 0.0033; 0.5135 0.0090 0.4971; 0.4878 0.2501 0.2563; 0.4841 0.2422 0.7497; 0.5155 0.5099 0.9954; 0.4842 0.7374 0.2513; 0.7352 0.0098 0.2454; 0.7339 0.0094 0.7531; 0.7635 0.2422 0.9989; 0.7670 0.2409 0.4985; 0.7316 0.5082 0.2521; 0.7371 0.5087 0.7490; 0.7673 0.7493 0.0016; 0.7615 0.7427 0.5013", "Ta": "0.2304 0.5107 0.2485; 0.4852 0.7351 0.7400", "O": "0.1395 0.1476 0.1296; 0.1169 0.1468 0.3764; 0.1369 0.1442 0.6280; 0.1049 0.1334 0.8821; 0.0697 0.4139 0.1815; 0.1854 0.4143 0.4191; 0.0685 0.4058 0.6742; 0.1812 0.4088 0.9256; 0.1425 0.6417 0.1286; 0.1066 0.6393 0.3739; 0.1370 0.6413 0.6245; 0.1145 0.6438 0.8763; 0.0697 0.9101 0.1773; 0.1833 0.9077 0.4228; 0.0722 0.9057 0.6711; 0.1813 0.9062 0.9279; 0.3870 0.1183 0.1284; 0.3662 0.1123 0.3774; 0.3850 0.1027 0.6273; 0.3588 0.1075 0.8778; 0.3135 0.3548 0.1840; 0.4347 0.3516 0.4337; 0.3166 0.3402 0.6796; 0.4299 0.3437 0.9289; 0.3825 0.6031 0.1203; 0.3427 0.6183 0.3576; 0.3989 0.6069 0.6110; 0.3683 0.6093 0.8632; 0.3243 0.8493 0.1644; 0.4296 0.8435 0.4255; 0.3211 0.8309 0.6834; 0.4363 0.8393 0.9139; 0.6361 0.1445 0.1259; 0.6156 0.1434 0.3750; 0.6345 0.1391 0.6258; 0.6051 0.1426 0.8778; 0.5680 0.4094 0.1726; 0.6821 0.4056 0.4282; 0.5692 0.4088 0.6792; 0.6831 0.4134 0.9263; 0.6350 0.6459 0.1253; 0.6015 0.6322 0.3813; 0.6345 0.6473 0.6309; 0.6092 0.6520 0.8705; 0.5664 0.9087 0.1799; 0.6809 0.9083 0.4274; 0.5625 0.8962 0.6790; 0.6814 0.9145 0.9335; 0.8921 0.1021 0.1110; 0.8669 0.1065 0.3685; 0.8870 0.1051 0.6209; 0.8491 0.1240 0.8625; 0.8188 0.3401 0.1790; 0.9341 0.3402 0.4247; 0.8199 0.3446 0.6728; 0.9322 0.3473 0.9274; 0.8873 0.6089 0.1272; 0.8581 0.6086 0.3774; 0.8860 0.6097 0.6276; 0.8634 0.6140 0.8775; 0.8159 0.8402 0.1820; 0.9316 0.8422 0.4299; 0.8162 0.8429 0.6799; 0.9326 0.8553 0.9293"}}, "run_times": ["one phase's search with PET-MAD, and its r²SCAN+rVV10 relaxations in our DFT code, 20 runs (96 atoms): 130 to 788 s each on 8 vCPUs (AMD EPYC, Intel Xeon).", "tighter r²SCAN+rVV10 relaxations of the phases in our DFT code, 12 runs (96 atoms): 47 to 699 s each on 8 vCPUs (AMD EPYC, Intel Xeon).", "r²SCAN+rVV10 single points in our DFT code, with a search for lower electronic states and Bader charges (96 atoms): 1,229 s on 8 vCPUs (AMD EPYC).", "the phases, bands and saddle relaxed again in r²SCAN, in our DFT code, with steps from PET-MAD (96 atoms): 2,431 s on 8 vCPUs (Intel Xeon).", "tighter r²SCAN relaxations of the phases in our DFT code (96 atoms): 201 s on 8 vCPUs (AMD EPYC).", "r²SCAN single points in our DFT code, with a search for lower electronic states (96 atoms): 1,125 s on 8 vCPUs (Intel Xeon).", "the phases, bands and saddle relaxed again in PBEsol, in our DFT code, with steps from PET-MAD (96 atoms): 1,246 s on 8 vCPUs (Intel Xeon).", "tighter PBEsol relaxations of the phases in our DFT code (96 atoms): 636 s on 8 vCPUs (Intel Xeon).", "PBEsol single points in our DFT code, with a search for lower electronic states (96 atoms): 222 s on 8 vCPUs (Intel Xeon).", "the phases, bands and saddle relaxed again in LDA, in our DFT code, with steps from PET-MAD (96 atoms): 2,259 s on 8 vCPUs (AMD EPYC).", "tighter LDA relaxations of the phases in our DFT code (96 atoms): 184 s on 8 vCPUs (Intel Xeon).", "LDA single points in our DFT code, with a search for lower electronic states (96 atoms): 207 s on 8 vCPUs (Intel Xeon).", "HSE06 single points in our DFT code, with a search for lower electronic states (96 atoms): 1,400 s on 16 vCPUs (AMD EPYC).", "r²SCAN+rVV10 single points in our DFT code, with a search for lower electronic states, 3 runs (96 atoms): 128 to 471 s each on 8 vCPUs (AMD EPYC, Intel Xeon).", "HSE06 single points in our DFT code, with a search for lower electronic states (96 atoms): 81 s on one H100."]}